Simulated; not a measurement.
{"formula": "GdMn2O5", "space_group": "Pbam", "property": "magnetic ground state among collinear orders", "method": {"name": "r²SCAN+U (U = 1.7 eV on Mn)", "program": "dft", "known_error": "On oxides and halides with a U in our tests, it told rightly whether a magnet has a net moment or is an antiferromagnet in 158 of 184, missed measured ordered moments by 0.3 μB on average, and gave an order to 10 of 11 that really have none. Its competing phases and elements may have used any of our builds. Put on one zero, their energies agreed within 0.13 meV per atom in nine of ten, but about one magnetic run in fifty ended in another state."}, "notes": ["The moments are spins alone, and a site's is that within a sphere whose radius is about 0.4 of its atom's shortest bond.", "A label such as Mn1 counts that element's sites, in the structure's order.", "In our tests on oxides, the gap in r²SCAN with a U missed measured ones by 0.5 eV on average, and was about as often too wide as too narrow."], "caution": "Some of these results are doubtful; see the notes after them.", "values": {"magnetic_order": "antiferromagnetic", "kind_of_order_is_decided_in_this_method": true, "net_moment_μB_per_formula_unit": 0.0, "site_moments_μB": {"Gd": [6.88, -6.88], "Mn1": [2.62, -2.62], "Mn2": [3.27, -3.27], "O3": [0.04, -0.04]}, "list_of_orders": [{"order": "the ground state's order (spins opposed in none of the Mn1–Mn1 pairs at 2.79 Å, all of the Mn2–Mn2 pairs at 2.88 Å, none of the Mn1–Mn2 pairs at 3.36 Å, half at 3.58 Å, half of the Mn1–Mn1 pairs at 5.64 Å, half of the Mn2–Mn2 pairs at 6.56 Å and all at 6.58 Å)", "energy_meV_per_magnetic_atom": -4.3}, {"order": "spins opposed in none of the Mn1–Mn1 pairs at 2.79 Å, all of the Mn2–Mn2 pairs at 2.88 Å, none of the Mn1–Mn2 pairs at 3.36 Å, half at 3.58 Å, half of the Mn1–Mn1 pairs at 5.64 Å, half of the Mn2–Mn2 pairs at 6.56 Å and none at 6.58 Å", "energy_meV_per_magnetic_atom": -4.1}, {"order": "spins opposed in none of the Mn1–Mn1 pairs at 2.79 Å, all of the Mn2–Mn2 pairs at 2.88 Å, half of the Mn1–Mn2 pairs at 3.36 Å, half at 3.58 Å, all of the Mn1–Mn1 pairs at 5.64 Å, none of the Mn2–Mn2 pairs at 6.56 Å and all at 6.58 Å", "energy_meV_per_magnetic_atom": -1.3}, {"order": "parallel spins", "energy_meV_per_magnetic_atom": 0}, {"order": "Gd opposed to Mn", "energy_meV_per_magnetic_atom": 0.6}, {"order": "spins opposed in all of the Mn1–Mn1 pairs at 2.79 Å, all of the Mn2–Mn2 pairs at 2.88 Å, half of the Mn1–Mn2 pairs at 3.36 Å, half at 3.58 Å, all of the Mn1–Mn1 pairs at 5.64 Å, all of the Mn2–Mn2 pairs at 6.56 Å and all at 6.58 Å", "energy_meV_per_magnetic_atom": 1.5}]}, "structure": {"cell": {"a": 7.352, "b": 8.552, "c": 5.701}, "sites": [["Gd", "4g", 0.1388, 0.3281, 0], ["Mn", "4e", 0, 0, 0.2558], ["Mn", "4h", 0.0881, 0.6501, 0.5], ["O", "4f", 0, 0.5, 0.2741], ["O", "4g", 0.1605, 0.0542, 0], ["O", "4h", 0.1513, 0.0657, 0.5], ["O", "8i", 0.1029, 0.7943, 0.2454]], "relaxed_in": "r²SCAN+U (U = 1.7 eV on Mn)", "starting_structure": "a measured one from the Crystallography Open Database"}, "measured": ["The measured magnetic order of its Mn atoms is antiferromagnetic, collinear, doubling the 7.4 Å axis (quoted by Khannanov et al., arXiv:1610.06505, 2016).", "A real order can be non-collinear, or repeat over a longer distance than any of the few arrangements that are calculated."], "ground_state": {"method": "r²SCAN+U", "program": "dft", "energy_above_hull_meV_per_atom": 0}, "notes_on_the_results": {"notes": ["By their coarse meshes of k-points, the list's energies can be several meV off.", "Mn spins are parallel out to 2.78 Å, and opposed in all of the Mn2–Mn2 pairs at 2.88 Å and in none of the Mn1–Mn1 pairs at 2.92 Å. Gd spins are opposed in all of the Gd–Gd pairs at 3.58 Å and in half at 3.91 Å.", "This is the lowest state found from 65 collinear starts. The list's distances and energies, per Gd or Mn atom, are from rougher runs with fewer k-points, on the structure relaxed from parallel spins. With the two compared states relaxed and with the full k-points, this state lies 5.2 meV per Gd or Mn atom below parallel spins. The list leaves out further states, from −1.1 up.", "The electrons with a U may settle in several states, and this is the lowest that a search found in this cell."]}}